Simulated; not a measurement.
{"material": "ZrO2 with Si on 6.25% of the cation sites, as a (001) film at -1% biaxial strain", "series": ["Fluorite oxides with 2 Si on cation sites, in a cell of 32 formula units, as a (001) film at -1% strain: the host changes", "ZrO2 with 2 Si on cation sites, in a cell of 32 formula units, as a (001) film: the strain changes", "ZrO2 with 2 X on cation sites, in a cell of 32 formula units, as a (001) film at -1% strain: the element X changes"], "method": "Plane-wave PAW DFT in our DFT code, with static nuclei, in a neutral periodic cell of 32 formula units, Zr30Si2O64. Structures were searched with the learned potential PET-MAD, which also proposed the steps, and relaxed on r²SCAN+rVV10's forces at the k-point (¼, ¼, ¼). Values in r²SCAN, PBEsol and LDA are each relaxed again in that functional, on its own lattice, and HSE06's are single points on the r²SCAN+rVV10 structures. Energies, gaps and charges are taken on four k-points that include Γ, after a search for lower electronic states, which also tries spin in the main method, and in the others if the gap is narrow. A gap is between the last filled and the first empty level there, a defect's included. The smooth cutoff is centred at 570 eV, or 510 eV in HSE06. The film is a bulk cell with no surfaces, whose plane is held at this strain from the same composition's stress-free polar phase (positive is tensile). It can stretch and shear out of that plane. The polar phase's long axis is a, its polar and spacer layers alternate along b, and its polar axis is c. Space groups are those of the pure oxides. Each phase was tested for a plateau by relaxing its atoms further, towards 0.001 eV/Å, and then its cell if they moved, and any fall of over 0.5 meV per formula unit was kept. The cations are in one fixed quasi-random arrangement. Coordinations are Hoppe's effective ones, with their weighted bond lengths. The search for the tetragonal phase leans against forms in which Hf and Zr lose their eighth bond, and of two searches for a sevenfold phase, one that keeps it whole is preferred to one that half collapses. Each rival phase is clamped to the same plane, in the lowest of the orientations that fit it best. The polar phase has the film's named orientation, and is listed again in its own lowest one, which is the fair match for its rivals. Lattices are in the first one's axes. The orientations that are tried follow the pure phase's shape and symmetry, so with dopants or vacancies an untried one can lie lower. The other methods keep the main one's orientations, which needn't be their lowest, as the functionals differ in how far they favour a denser one. A phase that wasn't found may last in an orientation that fits less well. Two cells' levels are lined up by the mean electrostatic potential at their O atoms. There is no vibrational, surface or interface energy.", "known_errors": ["The checks against measurements give mean differences, for r²SCAN+rVV10 unless another method is named. Our marks were set beforehand. A value's is in brackets, and changes between compositions or stresses have to be within 50% of their size, with 80% going the right way.", "The polar phase's lattice constants, against measured ones of HfO2 with Ce, Y or Zr and of ZrO2: 0.6% off on 16 values (mark 1%). This met our marks.", "The HSE06 gap, against a film of Hf0.5Zr0.5O2: 6% too high on 1 value (mark 10%). This met our marks.", "The tetragonal phase's energy over the monoclinic's at 0 K, against the heats of that change in hot HfO2 and ZrO2: 28% too high on 2 values (mark 30%); the change is 98% off. This missed our marks.", "Whether the dopants with which one lab found a high remanent polarisation (Y, La, Sr, Ba, Nd, Sm and Er) favour polar over monoclinic HfO2, at 6.25%, more than those with a low one (Al, Ga, In, Mg, Co and Ni): 42 of 42 pairs go the right way. This met our marks. The order within either group wasn't tested.", "Which way HfO2's phases move with more Y, Sr, Ba, Mg or Ce, against experiment: 5 of 6 go the right way. This met our marks. The wrong one is Mg's.", "Other dopants weren't checked, nor the effects of vacancies or strain.", "VASP's r²SCAN+rVV10 differs by 6% on 23 energies (of 36 meV per formula unit on average).", "In undoped crystals, on 33 energies (of 47 meV per formula unit on average), the differences from the RPA are 6% for r²SCAN+rVV10, 33% for r²SCAN, 13% for PBEsol, 35% for LDA and 50% for HSE06.", "A doped cell's stress-free phases are searched twice, the second time harder. So a lower form may remain.", "Another quasi-random arrangement of the dopants changed 84 energies between phases by 24% on average, and 28 meV per formula unit at most."], "doubts": ["Some of these results are doubtful; see the notes after them."], "energy_over_the_polar_phase_meV_per_formula_unit": {"monoclinic (P2₁/c)": {"r²SCAN+rVV10": -15.9, "PBEsol": -27.3, "LDA": -15.6, "HSE06": -45.3, "methods_agree_on_the_sign": "yes among these, but the polar phase isn't kept in r²SCAN"}, "antipolar orthorhombic (Pbca)": {"r²SCAN+rVV10": 16.8, "PBEsol": 15.3, "LDA": 7.0, "HSE06": 32.4, "methods_agree_on_the_sign": "yes among these, but the polar phase isn't kept in r²SCAN"}, "tetragonal (P4₂/nmc)": {"r²SCAN+rVV10": -44.0, "PBEsol": -36.0, "LDA": -48.6, "HSE06": -37.8, "methods_agree_on_the_sign": "yes among these, but the polar phase isn't kept in r²SCAN"}, "best-oriented polar": {"r²SCAN+rVV10": 0.0, "PBEsol": 0.0, "LDA": 0.0, "HSE06": 0.0, "methods_agree_on_the_sign": "too close to tell among these, but the polar phase isn't kept in r²SCAN"}}, "lowest_of_these": {"r²SCAN+rVV10": "tetragonal", "PBEsol": "tetragonal", "LDA": "tetragonal", "HSE06": "monoclinic"}, "phases": {"polar orthorhombic (Pca2₁)": {"search": "PET-MAD relaxed 17 starts, of which 17 kept this phase, and r²SCAN+rVV10 refined 1.", "r²SCAN+rVV10": {"a_b_c_A": [5.253, 4.998, 5.093], "angles_deg": [90.0, 90.9, 90.0], "volume_per_cation_site_A3": 33.43, "by_element": {"Si": {"coordination": 4.9, "bond_A": 1.734, "bader_charge_e": 3.31}, "Zr": {"coordination": 6.5, "bond_A": 2.127, "bader_charge_e": 2.69}, "O": {"coordination": 3.1, "bond_A": 2.079, "bader_charge_e": -1.36}}, "mean_anion_shifts_from_fluorite_A": {"tetragonal_along_a": 0.377, "polar_along_c": 0.225, "antipolar_along_c": 0.233}, "mean_stress_in_the_plane_GPa": -4.1, "rms_shift_from_the_pure_phase_A": 0.23}, "PBEsol": {"a_b_c_A": [5.237, 4.988, 5.081], "angles_deg": [90.1, 90.9, 90.0]}, "LDA": {"a_b_c_A": [5.184, 4.954, 5.044], "angles_deg": [90.3, 90.8, 90.0]}, "gap_eV": {"r²SCAN+rVV10": 4.23, "PBEsol": 3.71, "LDA": 3.71, "HSE06": 5.36}}, "monoclinic (P2₁/c)": {"search": "PET-MAD relaxed 20 starts, of which 20 kept this phase, and r²SCAN+rVV10 refined 4.", "r²SCAN+rVV10": {"a_b_c_A": [5.253, 4.998, 5.406], "angles_deg": [90.0, 100.6, 90.0], "volume_per_cation_site_A3": 34.88, "by_element": {"Si": {"coordination": 4.0, "bond_A": 1.661, "bader_charge_e": 3.29}, "Zr": {"coordination": 6.5, "bond_A": 2.129, "bader_charge_e": 2.69}, "O": {"coordination": 3.0, "bond_A": 2.073, "bader_charge_e": -1.36}}, "mean_stress_in_the_plane_GPa": -1.9}, "r²SCAN": {"a_b_c_A": [5.275, 5.009, 5.42], "angles_deg": [90.0, 100.7, 90.0]}, "PBEsol": {"a_b_c_A": [5.237, 4.988, 5.394], "angles_deg": [90.0, 100.9, 90.0]}, "LDA": {"a_b_c_A": [5.184, 4.954, 5.35], "angles_deg": [90.0, 100.8, 90.0]}, "gap_eV": {"r²SCAN+rVV10": 4.41, "r²SCAN": 4.41, "PBEsol": 3.87, "LDA": 3.89, "HSE06": 5.54}, "last_filled_and_first_empty_levels'_shifts_from_the_polar_phase_eV": {"HSE06": [-0.14, 0.03]}}, "antipolar orthorhombic (Pbca)": {"search": "PET-MAD relaxed 18 starts, of which 18 kept this phase, and r²SCAN+rVV10 refined 4.", "r²SCAN+rVV10": {"a_b_c_A": [5.253, 4.998, 5.073], "angles_deg": [90.0, 90.4, 90.0], "volume_per_cation_site_A3": 33.3, "by_element": {"Si": {"coordination": 4.7, "bond_A": 1.762, "bader_charge_e": 3.27}, "Zr": {"coordination": 6.7, "bond_A": 2.147, "bader_charge_e": 2.69}, "O": {"coordination": 3.2, "bond_A": 2.099, "bader_charge_e": -1.36}}, "mean_stress_in_the_plane_GPa": 0.9}, "r²SCAN": {"a_b_c_A": [5.275, 5.009, 5.084], "angles_deg": [90.0, 90.4, 90.0]}, "PBEsol": {"a_b_c_A": [5.237, 4.988, 5.063], "angles_deg": [90.0, 90.3, 90.0]}, "LDA": {"a_b_c_A": [5.184, 4.954, 5.025], "angles_deg": [90.0, 90.3, 90.0]}, "gap_eV": {"r²SCAN+rVV10": 3.97, "r²SCAN": 3.97, "PBEsol": 3.45, "LDA": 3.46, "HSE06": 5.08}, "last_filled_and_first_empty_levels'_shifts_from_the_polar_phase_eV": {"HSE06": [0.03, -0.25]}}, "tetragonal (P4₂/nmc)": {"search": "PET-MAD relaxed 25 starts, of which 25 kept this phase, and r²SCAN+rVV10 refined 3.", "r²SCAN+rVV10": {"a_b_c_A": [5.253, 4.998, 5.083], "angles_deg": [89.8, 87.3, 90.0], "volume_per_cation_site_A3": 33.33, "by_element": {"Si": {"coordination": 4.0, "bond_A": 1.669, "bader_charge_e": 3.31}, "Zr": {"coordination": 6.4, "bond_A": 2.132, "bader_charge_e": 2.69}, "O": {"coordination": 3.0, "bond_A": 2.074, "bader_charge_e": -1.37}}, "mean_stress_in_the_plane_GPa": -2.6, "rms_shift_from_the_pure_phase_A": 0.24, "share_of_Hf_and_Zr_with_eight_bonds_of_those_that_vacancies_allow": 0.53}, "r²SCAN": {"a_b_c_A": [5.275, 5.009, 5.095], "angles_deg": [89.9, 87.0, 90.0]}, "PBEsol": {"a_b_c_A": [5.237, 4.988, 5.073], "angles_deg": [89.9, 87.0, 90.0]}, "LDA": {"a_b_c_A": [5.184, 4.954, 5.027], "angles_deg": [89.9, 88.2, 90.0]}, "gap_eV": {"r²SCAN+rVV10": 4.67, "r²SCAN": 4.68, "PBEsol": 4.15, "LDA": 4.12, "HSE06": 5.82}, "last_filled_and_first_empty_levels'_shifts_from_the_polar_phase_eV": {"HSE06": [-0.2, 0.26]}}, "best-oriented polar": {"search": "PET-MAD relaxed 18 starts, of which 18 kept this phase, and r²SCAN+rVV10 refined 3.", "r²SCAN+rVV10": {"a_b_c_A": [5.253, 4.998, 5.093], "angles_deg": [90.0, 90.9, 90.0], "volume_per_cation_site_A3": 33.43, "by_element": {"Si": {"coordination": 4.9, "bond_A": 1.733, "bader_charge_e": 3.31}, "Zr": {"coordination": 6.5, "bond_A": 2.127, "bader_charge_e": 2.69}, "O": {"coordination": 3.1, "bond_A": 2.079, "bader_charge_e": -1.36}}, "mean_stress_in_the_plane_GPa": -4.1}, "PBEsol": {"a_b_c_A": [5.237, 4.988, 5.081], "angles_deg": [90.1, 90.9, 90.0]}, "LDA": {"a_b_c_A": [5.184, 4.954, 5.044], "angles_deg": [90.3, 90.7, 90.0]}, "gap_eV": {"r²SCAN+rVV10": 4.23, "PBEsol": 3.71, "LDA": 3.71, "HSE06": 5.36}, "last_filled_and_first_empty_levels'_shifts_from_the_polar_phase_eV": {"HSE06": [0.0, 0.0]}}, "non-polar orthorhombic (Pbcn)": {"not_found": "It wasn't found without stress, so it wasn't tried as a film."}}, "r²SCAN+rVV10_structure_of_the_polar_phase": {"cell_A": [[10.506, 0.0, 0.0], [0.0, 9.996, 0.0], [-0.161, -0.005, 10.185]], "fractional_positions": {"Si": "0.0522 0.9591 0.9765; 0.2147 0.4940 0.2628", "Zr": "0.0116 0.0137 0.5077; 0.9834 0.2365 0.2459; 0.9838 0.2409 0.7656; 0.0217 0.5097 0.0109; 0.0080 0.5057 0.4944; 0.9897 0.7683 0.2641; 0.9848 0.7402 0.7452; 0.2360 0.0134 0.2454; 0.2411 0.9991 0.7494; 0.2631 0.2554 0.0145; 0.2603 0.2424 0.5037; 0.2273 0.5075 0.7415; 0.2767 0.7265 0.0001; 0.2586 0.7310 0.4787; 0.5041 0.0097 0.0001; 0.5116 0.0103 0.4979; 0.4839 0.2558 0.2532; 0.4804 0.2466 0.7534; 0.5263 0.5113 0.9941; 0.5124 0.5053 0.4961; 0.4896 0.7488 0.2480; 0.4804 0.7392 0.7390; 0.7329 0.0190 0.2440; 0.7297 0.0082 0.7537; 0.7628 0.2419 0.0024; 0.7643 0.2414 0.5038; 0.7420 0.5093 0.2543; 0.7369 0.5122 0.7495; 0.7732 0.7514 0.0035; 0.7566 0.7463 0.5008", "O": "0.1434 0.1596 0.1421; 0.1127 0.1394 0.3859; 0.1383 0.1424 0.6400; 0.0814 0.1019 0.8986; 0.0766 0.4118 0.1900; 0.1857 0.4079 0.4131; 0.0676 0.4015 0.6628; 0.1712 0.3904 0.9065; 0.1837 0.6050 0.1283; 0.1094 0.6244 0.3579; 0.1293 0.6449 0.6163; 0.1153 0.6389 0.8773; 0.0698 0.9144 0.1330; 0.1539 0.8831 0.3847; 0.0717 0.9033 0.6694; 0.1808 0.8880 0.9155; 0.3864 0.1216 0.1313; 0.3584 0.1046 0.3800; 0.3855 0.1058 0.6303; 0.3447 0.1169 0.8823; 0.3143 0.3756 0.1886; 0.4319 0.3348 0.4359; 0.3173 0.3452 0.6753; 0.4316 0.3448 0.9352; 0.4236 0.6374 0.1017; 0.3439 0.5942 0.3438; 0.3778 0.6047 0.6080; 0.3671 0.6004 0.8626; 0.3233 0.8573 0.1581; 0.4178 0.8410 0.4173; 0.3149 0.8417 0.6548; 0.4236 0.8533 0.9014; 0.6290 0.1528 0.1250; 0.6118 0.1466 0.3746; 0.6327 0.1442 0.6257; 0.5975 0.1380 0.8758; 0.5728 0.4139 0.1773; 0.6806 0.4083 0.4263; 0.5664 0.4106 0.6772; 0.6847 0.4094 0.9199; 0.6611 0.6420 0.1245; 0.6078 0.6426 0.3745; 0.6311 0.6419 0.6221; 0.6171 0.6522 0.8717; 0.5703 0.9107 0.1693; 0.6716 0.9075 0.4198; 0.5674 0.9033 0.6671; 0.6803 0.9133 0.9318; 0.8770 0.1130 0.1260; 0.8633 0.1073 0.3771; 0.8861 0.1081 0.6268; 0.8393 0.1327 0.8609; 0.8299 0.3581 0.1674; 0.9260 0.3440 0.4189; 0.8213 0.3463 0.6748; 0.9335 0.3490 0.9310; 0.9163 0.6315 0.1272; 0.8620 0.6182 0.3762; 0.8828 0.6063 0.6243; 0.8675 0.6168 0.8780; 0.8220 0.8504 0.1842; 0.9227 0.8481 0.4355; 0.8162 0.8412 0.6795; 0.9362 0.8681 0.9175"}}, "notes_on_the_results": {"doubts": ["In r²SCAN, the polar phase distorted past our own limits for counting it as that phase, or changed its variant. It ended 0.26 Å rms from the pure polar phase, with 3 atoms over 0.7 Å from its sites, and 26% of the way to the Pbcn phase.", "The cell that is listed as the monoclinic phase is strongly distorted, and lies 29% of the way to the tetragonal phase.", "The cell that is listed as tetragonal is so only on average. It has distorted with the cell's own period, and only 53% of the Hf and Zr that could have eight bonds keep them. An undistorted tetragonal phase would lie higher.", "In r²SCAN, the best-oriented polar phase distorted past our own limits for counting it as that phase. It ended 0.26 Å rms from the pure polar phase, with 3 atoms over 0.7 Å from its sites, and 26% of the way to the Pbcn phase."]}, "run_times": ["one phase's search with PET-MAD, and its r²SCAN+rVV10 relaxations in our DFT code, 10 runs (96 atoms): 186 to 573 s each on 4 vCPUs (AMD EPYC).", "tighter r²SCAN+rVV10 relaxations of the phases in our DFT code, 6 runs (96 atoms): 51 to 234 s each on 8 vCPUs (AMD EPYC, Intel Xeon).", "one phase's r²SCAN+rVV10 relaxations in our DFT code as a clamped film, with starts and steps from PET-MAD, 5 runs (96 atoms): 169 to 615 s each on 8 vCPUs (AMD EPYC, Intel Xeon).", "r²SCAN+rVV10 single points in our DFT code, with a search for lower electronic states and Bader charges (96 atoms): 1,885 s on 8 vCPUs (Intel Xeon).", "the phases, bands and saddle relaxed again in r²SCAN, in our DFT code, with steps from PET-MAD (96 atoms): 332 s on 8 vCPUs (Intel Xeon).", "tighter r²SCAN relaxations of the phases in our DFT code (96 atoms): 162 s on 8 vCPUs (Intel Xeon).", "r²SCAN single points in our DFT code, with a search for lower electronic states (96 atoms): 564 s on 8 vCPUs (Intel Xeon).", "the phases, bands and saddle relaxed again in PBEsol, in our DFT code, with steps from PET-MAD (96 atoms): 1,846 s on 8 vCPUs (Intel Xeon).", "tighter PBEsol relaxations of the phases in our DFT code (96 atoms): 500 s on 8 vCPUs (Intel Xeon).", "PBEsol single points in our DFT code, with a search for lower electronic states (96 atoms): 268 s on 8 vCPUs (Intel Xeon).", "the phases, bands and saddle relaxed again in LDA, in our DFT code, with steps from PET-MAD (96 atoms): 2,644 s on 8 vCPUs (Intel Xeon).", "tighter LDA relaxations of the phases in our DFT code (96 atoms): 249 s on 8 vCPUs (Intel Xeon).", "LDA single points in our DFT code, with a search for lower electronic states (96 atoms): 170 s on 8 vCPUs (Intel Xeon).", "HSE06 single points in our DFT code, with a search for lower electronic states (96 atoms): 2,438 s on 16 vCPUs (Intel Xeon 6975P-C)."]}